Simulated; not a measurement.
{"formula": "Fr2SrTa2O7", "space_group": "I4/mmm", "property": "relaxed structure and formation energy", "method": {"name": "r²SCAN", "program": "dft", "known_error": "On oxides and halides in our tests, it missed measured formation enthalpies by 0.07 eV per atom and volumes by 1% on average."}, "notes": ["A learned potential took the relaxation's first steps, and DFT finished it. No distortion of lower symmetry was looked for, except any that an order of spins or orbitals brings, so the crystal may be unstable against one.", "The values with spin–orbit coupling rest on a further run, with no atom moved. All the others leave it out.", "The hull is built from a list of measured and predicted phases of these elements, in the same method. Most of those were relaxed by a learned potential and then loosely by DFT, which in a few left the potential's cell as it was.", "A label such as O1 counts that element's sites, in the structure's order.", "Our list of phases has no other structure of this formula, so none was compared.", "Nearly all the compounds of Fr from which the hull is built are copies of like elements' compounds, so a missing competing phase is likelier than usual.", "Francium has no stable isotope, so this crystal is radioactive.", "The gap in r²SCAN is typically 20 to 30% too narrow, by our tests."], "values": {"formation_energy_eV_per_atom": -2.919, "energy_above_hull_meV_per_atom": 0, "band_gap_eV": 2.58, "gap_is_direct": false, "least_direct_gap_eV": 3.2, "density_g_per_cm3": 8.17, "volume_Å3_per_atom": 17.07, "magnetic_order": "none", "formation_energy_with_spin_orbit_eV_per_atom": -2.92, "band_gap_with_spin_orbit_eV": 2.55, "least_direct_gap_with_spin_orbit_eV": 3.1, "dimensions_of_bonding": 3, "is_polar": false, "nearest_neighbours_Å": {"Ta–O": 1.85, "Sr–O": 2.76, "Fr–O": 2.96}, "neighbours": {"Fr": "9 O (4 at 2.96, 4 at 3.50 and 1 at 4.00 Å), 4 Ta at 3.91 Å and 4 Fr at 4.02 Å", "Sr": "12 O (8 at 2.76 and 4 at 2.84 Å) [SrO₁₂ cuboctahedron]", "Ta": "6 O (1 at 1.85, 4 at 2.02 and 1 at 2.08 Å) [TaO₆ octahedron, uneven bonds, angles 85 to 95°]", "O1": "2 Ta at 2.08 Å (180° apart) and 4 Sr at 2.84 Å", "O2": "1 Ta at 1.85 Å and 5 Fr (4 at 2.96 and 1 at 4.00 Å)", "O3": "2 Ta at 2.02 Å (170° apart), 2 Sr at 2.76 Å and 2 Fr at 3.50 Å"}, "shortest_distances_of_other_pairs_Å": {"Sr–Ta": 3.52}, "lowest_mixture_of_other_formulas": [{"formula": "Fr8Ta6O19", "space_group": "I4/m", "share_of_atoms": 0.44, "formation_energy_eV_per_atom": -2.728, "structure_is_by_analogy": true}, {"formula": "Sr5Ta4O15", "space_group": "P-3c1", "share_of_atoms": 0.4, "formation_energy_eV_per_atom": -3.329, "structure_is_from": "the Materials Project"}, {"formula": "Fr3TaO4", "space_group": "Pnma", "share_of_atoms": 0.16, "formation_energy_eV_per_atom": -2.364, "structure_is_by_analogy": true}], "energy_above_that_mixture_meV_per_atom": -9}, "structure": {"cell": {"a": 4.017, "c": 25.397}, "sites": [["Fr", "4e", 0, 0, 0.1875], ["Sr", "2a", 0, 0, 0], ["Ta", "4e", 0, 0, 0.4181], ["O", "2b", 0, 0, 0.5], ["O", "4e", 0, 0, 0.3451], ["O", "8g", 0, 0.5, 0.0746]], "relaxed_in": "r²SCAN", "before_relaxation": {"source": "a guess, made by putting other elements into another crystal's structure, with its cell estimated from like compounds, by learned potentials and a fit to DFT's volumes", "space_group": "I4/mmm", "cell": {"a": 4.046, "c": 24.758}, "sites": [["Fr", "4e", 0, 0, 0.1902], ["Sr", "2a", 0, 0, 0], ["Ta", "4e", 0, 0, 0.4147], ["O", "2b", 0, 0, 0.5], ["O", "4e", 0, 0, 0.3387], ["O", "8g", 0, 0.5, 0.0773]]}}, "notes_on_the_results": {"notes": ["Through its 12 O, Sr shares faces with 4 Sr and 8 Ta, and corners with 4 Sr. Through its 6 O, Ta shares faces with 4 Sr, and corners with 5 Ta (Ta–O–Ta 170 to 180°). That count leaves out Fr.", "The strongest bonds, judged by their lengths, form a three-dimensional network, which would be layers without the Fr–O bonds of 4.00 Å or more.", "The formation energy is relative to bcc Fr (a calculated form, as the solid has never been made), fcc Sr (ferromagnetic in r²SCAN, unlike the real metal; the moments lower that metal by about 8 meV per Sr atom), bcc Ta and O₂ molecules.", "The relaxed crystal is itself among the listed phases, one built by analogy with a form of Cs₂SrTa₂O₇.", "No moments survive from a start with parallel spins.", "The band gap is indirect, from the zone-boundary point k = (0.5, 0.5, 0) to Γ. The least direct gap lies at Γ. Here k is in the reciprocal axes of the conventional cell."]}, "run_times": {"relaxation_and_ground_state": ["The learned potential PET-MAD, first guess at the structure, which DFT may not use (12 atoms): 13 s on 4 vCPUs (AMD EPYC).", "r²SCAN single point, 3 runs (12 atoms): from 10 s (25 k-points) to 39 s (49 k-points, spin-polarised) on 4 vCPUs (Intel Xeon), summing to 77 s.", "r²SCAN relaxation (12 atoms, 49 k-points, 6 steps): 84 s on 4 vCPUs (Intel Xeon).", "r²SCAN single point with band energies, 2 runs (12 atoms, 49 k-points): 16 s (bands at 11 k-points) and 19 s (bands at 45 k-points) on 4 vCPUs (Intel Xeon).", "r²SCAN+SOC single point with band energies (12 atoms, 25 k-points, bands at 9 k-points): 88 s on 4 vCPUs (Intel Xeon).", "Together these used 20 vCPU-minutes."]}}